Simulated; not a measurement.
{"formula": "Zr2MnSi2", "space_group": "P4/mbm", "property": "orbital make-up of the electronic states", "method": {"name": "r²SCAN, with Löwdin's projections of the states", "program": "our DFT code", "known_error": "In our tests on 61 crystals, our DFT code and VASP agreed within 0.05 eV on a centre and 1 point on a share nine times in ten, but another choice of orbitals often changes a share by 10 to 60% of itself, and typically moves a centre by 0.1 eV, or by 0.3 for an early metal's d and 0.7 for a metal's p."}, "notes": ["Our DFT code projects the states on free atoms' orbitals, made orthogonal by Löwdin's method, and our own script averages over energy, so counts and shares are approximate.", "A shell's centre is the mean energy of the middle 80% of its filled states, over all its element's atoms, and its marks are the means around their 10% and 90% points. Its count includes its share of the bonds, so a formally empty shell has one too.", "Energies are from the Fermi level, and states are counted down to −12 eV, or −17 for Zr 4d and Si 3p. A shell may have gaps between its marks, so its centre is a mean and needn't be a level. Weight in a distant band can pull a mark far out, and the centre too.", "Densities of states are of both spins, and are converged to about 5%, except beside narrow peaks and in dips. Those at the Fermi level are averaged over about 0.1 eV, so beside a steep edge they take in its tail.", "The rest of the states lies in shells that aren't named, such as most elements' outer s, or in no orbital, as between the atoms. Most metals' empty p shells aren't projected on, so their neighbours' counts and shares take in part of that weight.", "The remaining notes are on the crystal's structure and ground state.", "r²SCAN can give a metal moments that are too large, or that the real one lacks, and can choose the wrong order."], "caution": "The crystal's structure or ground state is in some doubt; see the notes after the results.", "values": {"filled_shells": {"Zr 4d": {"electrons_per_atom": 3.3, "centre_eV": -2.19, "lower_mark_eV": -6.1, "upper_mark_eV": -0.3}, "Mn 3d": {"electrons_per_atom": 5.6, "centre_eV": -2.48, "lower_mark_eV": -3.8, "upper_mark_eV": -0.5}, "Si 3p": {"electrons_per_atom": 3.0, "centre_eV": -3.32, "lower_mark_eV": -6.2, "upper_mark_eV": -1.3}}, "states_at_the_fermi_level_per_eV_per_atom": 0.55, "mean_states_per_eV_per_atom_in_ranges_from_the_fermi_level": {"−1.5 to 0 eV": 0.63, "−0.3 to 0 eV": 0.83, "0 to 0.3 eV": 0.42, "0 to 1.5 eV": 0.47}, "shares_at_the_fermi_level_percent": {"Zr 4d": 54, "Mn 3d": 30, "Si 3p": 6, "the rest": 9}, "states_at_the_fermi_level_per_eV_per_atom_of_its_element": {"Zr 4d": 0.74, "Mn 3d": 0.83, "Si 3p": 0.089}}, "structure": {"cell": {"a": 6.608, "c": 3.91}, "sites": [["Zr", "4g", 0.1742, 0.6742, 0], ["Mn", "2b", 0, 0, 0.5], ["Si", "4h", 0.3721, 0.8721, 0.5]], "relaxed_in": "r²SCAN", "starting_structure": "a calculated one from the Alexandria database"}, "ground_state": {"method": "r²SCAN", "program": "our DFT code", "energy_above_hull_meV_per_atom": 70, "magnetic_order": "ferromagnetic"}, "notes_on_the_results": {"notes": ["Within 1.5 eV of the Fermi level the density of states, per eV and atom and averaged over about 0.1 eV, is highest (0.92) at −0.20 eV. It stays above half of that from −1.18 to +0.08 eV. Within 1.5 eV of the Fermi level it is lowest (0.31) at +0.65 eV.", "The remaining notes are on the crystal's structure and ground state.", "Another structure of this formula, one built by analogy with a form of Zr₂CoSi₂, in space group C2/m, lies 25 meV per atom below the crystal."]}, "run_times": {"this_property": ["Our DFT code, r²SCAN single point with density of states (10 atoms, 324 k-points, 1,700-point k-mesh for the density of states, spin-polarised): 60 s on 16 vCPUs (Intel Xeon)."]}}